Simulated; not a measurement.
{"subject": "Segregation of Sb in place of Si to the (113) twin boundary of TiSi2 (C54)", "series": ["Guests in place of Si at the (113) twin boundary of TiSi2 (C54), in which the guest changes", "Sb in place of Si at the grain boundaries of TiSi2 (C54), in which the boundary changes"], "method": "Plane-wave PAW r²SCAN, at a cutoff of 360 eV, with no spin–orbit coupling, zero-point energy or entropy. The periodic cell has 144 sites and one guest for every 0.72 nm² of the boundary, 8.3 Å from its images. Its size is fixed, and its second boundary, whose atoms are held, is 14.3 Å away. The learned potential PET-MAD proposed forms at the boundary from 69 starts. r²SCAN relaxed 7 of those forms, mostly the likeliest to be lowest. The perfect crystal, in a cell of 96 sites, was searched likewise. Throughout, the perfect crystal included, the guest replaces one Si atom. It may prefer another sort of site, which isn't compared here. A guest beside a vacancy wasn't tried, and a large one may lie lower there. Relaxations ran to 0.015 eV/Å, looser than the program's default, on 5 k-points with a Gaussian smearing of 0.25 eV. Each energy is a single point on 28 k-points, at a smearing of 0.15 eV, with a search for lower electronic states, extrapolated to no smearing. In those the program solves a few k-points and interpolates to the rest, which isn't its default, and the search's trials take a coarser mesh. The other cells' meshes are about as dense. The other methods are such single points on r²SCAN's lowest structures, scaled to their own volume of TiSi2: PBEsol (330 eV, lengths × 0.996) and RPBE (330 eV, lengths × 1.0114). Neighbours are an element's atoms up to 1.25 times as far as its nearest. A Bader charge is left out where the program warned that the basins are ill-defined. A segregation energy is a form's energy less that of the guest's lowest form in the perfect crystal, so a negative one means that the boundary binds it. Whether the guest would dissolve or precipitate isn't tested.", "known_errors": "In our tests on 6 cases in conducting compounds, twice the area moved the lowest segregation energy by 0.03 eV on average (3% of the mean size, and at most 0.05 eV), and the change in the work of separation by 0.02 eV on average (2% of the mean size, and at most 0.03 eV). Harder searches on other potentials found a form over 0.05 eV lower, in the bulk or at the boundary, in 1 of 20 random cases, and on the faces in 1 of 20. The wider cells were of NiAl, RuAl and TiN, the searches were in those, ZrN and TaN, and neither had a silicide or an antisite.", "lab_check": "Too few measurements could be compared to pass or fail our segregation energies in conducting compounds. Against the only one, a loosely measured free energy in NiAl, r²SCAN bound the guest too strongly, by 438% of the measured size.", "clean_boundary": {"method": "r²SCAN", "crystal": "C54", "disorientation_deg": 68.98, "energy_J_m2": 1.369, "excess_volume_A": 0.21, "work_of_separation_J_m2": 2.84, "roomiest_hole_radius_A": 2.13, "roomiest_hole_radius_in_the_bulk_A": 1.74, "repeat_in_coincidence_cells": 1, "found_by": "A search of 7,218 trials on interatomic potentials, ranked by the learned PET-MAD, varied the grains' slide, the boundary's number of atoms and its repeat, at the crystal's composition. r²SCAN relaxed the lowest candidates, and this is the lowest of those that ended soundly, or the simplest that ties with it. Another form lies within 3% of its energy."}, "in_the_perfect_crystal": [{"form": "in place of Si", "r²SCAN": {"site_without_the_guest": {"neighbours": "5 Si at a mean 2.66 Å and 5 Ti at a mean 2.67 Å", "Voronoi_volume_A3": 13.9}, "guest_to_neighbours_A": {"Ti": [2.62, 2.62, 2.77, 2.77, 2.83], "Si": [2.68, 2.68, 2.79, 2.89, 2.9, 3.21, 3.21, 3.21, 3.21]}, "guest_Voronoi_volume_A3": 15.3, "largest_move_of_the_host_A": 0.17, "guest_Bader_charge_e": -0.59}}], "at_the_boundary": [{"form": "in place of Si, 1.0 Å from the plane (the roomiest site)", "such_places_per_nm2": 2.79, "r²SCAN": {"site_without_the_guest": {"neighbours": "7 Si at a mean 2.86 Å and 5 Ti at a mean 2.83 Å", "Voronoi_volume_A3": 15.9}, "guest_to_neighbours_A": {"Ti": [2.77, 2.82, 2.85, 2.91, 3.0], "Si": [2.79, 2.82, 2.9, 2.97, 3.03, 3.07, 3.07, 3.2, 3.44]}, "guest_Voronoi_volume_A3": 17.4, "largest_move_of_the_host_A": 0.22, "guest_Bader_charge_e": -0.43, "segregation_energy_eV": -0.84}}, {"form": "in place of Si, 1.8 Å from the plane", "such_places_per_nm2": 2.79, "r²SCAN": {"site_without_the_guest": {"neighbours": "6 Si at a mean 2.78 Å and 5 Ti at a mean 2.71 Å", "Voronoi_volume_A3": 15.1}, "guest_to_neighbours_A": {"Ti": [2.63, 2.68, 2.78, 2.83, 2.91, 3.26], "Si": [2.73, 2.73, 2.89, 2.94, 2.98, 3.1, 3.34]}, "guest_Voronoi_volume_A3": 16.6, "largest_move_of_the_host_A": 0.19, "guest_Bader_charge_e": -0.63, "segregation_energy_eV": -0.41}}, {"form": "in place of Si, 2.1 Å from the plane", "such_places_per_nm2": 2.79, "r²SCAN": {"site_without_the_guest": {"neighbours": "5 Ti at a mean 2.66 Å and 6 Si at a mean 2.82 Å", "Voronoi_volume_A3": 14.6}, "guest_to_neighbours_A": {"Ti": [2.59, 2.68, 2.73, 2.84, 2.86], "Si": [2.71, 2.77, 2.85, 2.94, 3.11, 3.16, 3.21, 3.29, 3.32]}, "guest_Voronoi_volume_A3": 16.2, "largest_move_of_the_host_A": 0.18, "guest_Bader_charge_e": -0.55, "segregation_energy_eV": -0.23}}, {"form": "in place of Si, 2.7 Å from the plane", "such_places_per_nm2": 2.79, "r²SCAN": {"site_without_the_guest": {"neighbours": "5 Si at a mean 2.64 Å and 5 Ti at a mean 2.69 Å", "Voronoi_volume_A3": 14.1}, "guest_to_neighbours_A": {"Si": [2.6, 2.66, 2.76, 2.96, 2.98, 3.23, 3.24, 3.25], "Ti": [2.67, 2.71, 2.74, 2.83, 2.84]}, "guest_Voronoi_volume_A3": 15.9, "largest_move_of_the_host_A": 0.23, "segregation_energy_eV": -0.04}}, {"form": "in place of Si, 3.5 Å from the plane", "such_places_per_nm2": 2.79, "r²SCAN": {"site_without_the_guest": {"neighbours": "5 Ti at a mean 2.67 Å and 7 Si at a mean 2.78 Å", "Voronoi_volume_A3": 13.9}, "guest_to_neighbours_A": {"Ti": [2.64, 2.67, 2.76, 2.8, 2.81], "Si": [2.71, 2.74, 2.84, 2.87, 2.87, 3.01, 3.11, 3.22, 3.27]}, "guest_Voronoi_volume_A3": 15.4, "largest_move_of_the_host_A": 0.22, "guest_Bader_charge_e": -0.55, "segregation_energy_eV": 0.04}}, {"form": "in place of Si, 1.6 Å from the plane", "such_places_per_nm2": 2.79, "r²SCAN": {"site_without_the_guest": {"neighbours": "5 Si at a mean 2.54 Å and 4 Ti at a mean 2.68 Å", "Voronoi_volume_A3": 13.6}, "guest_off_that_site_A": 0.51, "guest_to_neighbours_A": {"Si": [2.67, 2.67, 2.85, 2.87, 3.0, 3.01], "Ti": [2.7, 2.75, 2.86, 2.92, 3.19]}, "guest_Voronoi_volume_A3": 17.0, "largest_move_of_the_host_A": 1.2, "guest_Bader_charge_e": -0.5, "segregation_energy_eV": 0.22}}, {"form": "in place of Si, 0.8 Å from the plane (the tightest site)", "such_places_per_nm2": 2.79, "r²SCAN": {"site_without_the_guest": {"neighbours": "5 Si at a mean 2.67 Å and 5 Ti at a mean 2.57 Å", "Voronoi_volume_A3": 13.5}, "guest_to_neighbours_A": {"Ti": [2.61, 2.65, 2.66, 2.72, 2.73], "Si": [2.65, 2.65, 2.73, 2.98, 3.13]}, "guest_Voronoi_volume_A3": 15.7, "largest_move_of_the_host_A": 0.24, "guest_Bader_charge_e": -0.9, "segregation_energy_eV": 0.53}}], "lowest_form": {"segregation_energy_eV": {"r²SCAN": -0.84, "PBEsol": -0.82, "RPBE": -0.82}, "agreement": "The methods agree on the sign. In r²SCAN, PBEsol and RPBE the boundary binds the guest. They span 0.02 eV, or 2% of the largest."}, "cohesion": {"method": "The cell is parted at a weak cut, though not the weakest, by 13 Å of vacuum, with a dipole correction, and relaxed. The change in the work of separation is the guest's energy on the faces less that in its lowest form at the boundary (Rice and Wang's measure), so a positive one strengthens it and a negative one embrittles it. This is ideal brittle parting, with no plasticity, and it matters only as far as the guest gathers there. r²SCAN relaxed 3 of the potential's forms on the faces.", "lab_check": "Too few measurements could be compared to pass or fail our changes to cohesion in conducting compounds. r²SCAN had the right sign for 0 of 2 guests that mechanical tests find to strengthen NiAl's boundaries, or for 2 of 2 with the guest left where the cut finds it. No other compound was checked.", "doubts": ["Some of these results are doubtful; see the notes after them."], "with_the_guest_in_its_lowest_form_on_or_just_under_either_face": {"form": "in place of Si, 0.2 Å beneath the outermost plane of a face that ends in Si", "r²SCAN": {"site_without_the_guest": {"neighbours": "4 Si at a mean 2.61 Å and 3 Ti at a mean 2.69 Å"}, "guest_off_that_site_A": 0.39, "guest_to_neighbours_A": {"Si": [2.7, 2.93, 3.15, 3.37], "Ti": [2.84, 2.91, 2.97]}, "largest_move_of_the_host_A": 1.17, "guest_Bader_charge_e": -0.37, "change_in_work_function_eV": -0.15, "segregation_energy_eV": -2.25}, "change_in_work_of_separation_eV_per_guest": {"r²SCAN": -1.41, "PBEsol": -1.16, "RPBE": -1.23}, "at_this_coverage": {"r²SCAN": {"J_m2": -0.32, "percent_of_the_clean_work": -11.1}}, "agreement": "The methods agree on the sign. In r²SCAN, PBEsol and RPBE it lowers the work of this parting, which may not be the easiest. They span 0.25 eV, or 18% of the largest."}, "with_the_guest_left_where_that_cut_finds_it": "the same form", "notes_on_the_results": {"doubts": ["A form that counts on the faces moves three or more of the host's atoms by over 0.6 Å in this narrow cell, so its energy may depend on the coverage. ", "So its faces are metastable, and the value of a guest that disturbs them is unsure by up to about 0.5 eV."]}}, "structure": {"about": "The lowest form at the boundary, relaxed in r²SCAN, in Å, from the guest outwards. The boundary is normal to z.", "cell": [[9.515, 0.0, 0.0], [3.6, 7.522, 0.0], [0.0, 0.0, 28.52]], "atoms": "Sb 0.00 0.00 0.00; Ti -0.01 2.40 -1.38; Si 0.04 2.46 1.31; Si 2.51 1.26 -0.23; Ti -2.36 -1.03 1.15; Ti -0.02 0.20 2.85; Si -2.62 1.24 -0.22; Ti 2.47 -1.03 1.13; Si 0.00 -2.21 1.99; Ti -0.03 -2.15 -2.10; Si -2.42 -1.24 -1.35; Si -0.02 0.19 -3.07; Si 2.44 -1.29 -1.35; Si 1.17 -2.98 -0.03; Si 2.30 1.34 2.17; Si -2.42 1.33 2.18; Si -2.24 1.26 -2.47; Si 2.48 1.25 -2.50; Ti -2.38 3.66 0.47; Ti 2.38 3.66 0.49; Si -2.36 -0.98 3.67; Si 2.40 -0.99 3.66; Ti 2.34 -0.98 -3.78; Ti -2.41 -0.97 -3.79; Si -3.58 -2.96 -0.04; Si 4.72 0.07 0.10; Ti -1.16 3.09 3.48; Si 1.20 1.93 4.30; Si -2.29 -3.38 -2.69; Si 2.36 -3.34 2.68; Si -2.40 -3.33 2.69; Si -0.05 -2.09 4.46; Si -1.23 3.18 -3.57; Ti 1.15 2.00 -4.41; Si 2.47 -3.41 -2.66; Si -0.01 -2.09 -4.62; Si -1.23 0.82 5.02; Si -1.20 0.81 -5.19; Ti 4.73 2.34 -1.36; Si 4.78 2.39 1.30; Ti 4.74 0.20 2.83; Si -4.75 -2.18 1.94; Si 4.74 0.18 -2.99; Ti -4.78 -2.17 -2.10; Ti 3.59 3.08 3.48; Si -3.56 1.93 4.29; Ti 1.18 -0.33 5.80; Si 3.53 3.16 -3.56; Ti -3.61 1.98 -4.40; Si 1.11 -0.27 -5.94; Si 3.53 0.82 5.01; Si 3.57 0.80 -5.17; Ti 2.35 -3.23 5.22; Ti -2.41 -3.22 5.23; Si 2.30 -3.19 -5.31; Si -2.46 -3.18 -5.32; Ti -3.58 -0.33 5.80; Si -1.18 -1.47 6.60; Si -4.80 -2.08 4.44; Si -1.16 3.14 6.02; Si -4.77 -2.07 -4.61; Si -3.64 -0.27 -5.94; Ti -1.24 -1.43 -6.73; Ti -1.21 3.18 -6.13; Si 1.15 2.03 6.79; Si 1.19 2.04 -6.94; Si 3.58 -1.47 6.59; Si 3.59 3.13 6.02; Ti -1.20 0.88 7.56; Ti 3.52 -1.43 -6.73; Ti 3.54 3.17 -6.12; Si -1.27 0.92 -7.70; Si 1.13 -2.59 7.34; Si -3.61 2.03 6.79; Si 1.16 -2.58 -7.49; Si -3.57 2.04 -6.94; Ti 3.56 0.88 7.55; Si 1.21 -0.28 8.34; Si 3.49 0.92 -7.69; Ti 1.13 -0.23 -8.48; Si -3.63 -2.59 7.35; Si -3.59 -2.58 -7.50; Ti -1.23 -3.73 8.16; Si -3.55 -0.28 8.34; Si -1.28 -3.68 -8.27; Ti -3.62 -0.22 -8.48; Si -1.25 -1.36 9.11; Si 0.02 2.63 8.97; Ti -0.04 2.68 -9.06; Si -1.22 -1.37 -9.27; Si 3.50 -1.36 9.11; Si 3.54 -1.37 -9.27; Si 2.33 1.53 9.68; Si -2.43 1.53 9.68; Si 2.36 1.54 -9.84; Si -2.40 1.54 -9.84; Ti 1.18 -2.54 9.87; Si 1.11 -2.48 -9.99; Ti -0.03 0.43 10.48; Si 4.77 2.63 8.97; Ti 4.72 2.68 -9.06; Si -0.09 0.44 -10.61; Ti -5.99 -3.73 8.16; Ti -3.58 -2.54 9.88; Si -6.04 -3.69 -8.27; Si -3.65 -2.48 -9.99; Si -1.21 -3.74 10.73; Ti -1.29 -3.64 -10.81; Ti 4.73 0.43 10.48; Si 2.33 -0.74 11.27; Si -2.43 -0.74 11.27; Si 4.66 0.44 -10.61; Ti 2.32 -0.74 -11.44; Ti -2.44 -0.74 -11.44; Si -0.18 -1.81 11.77; Si -0.05 2.80 -11.60; Si -0.13 2.83 11.62; Si -0.03 -1.87 -12.09; Ti 2.38 1.59 12.21; Ti -2.38 1.59 12.21; Si 2.30 1.62 -12.35; Si -2.46 1.62 -12.35; Si 4.71 2.80 -11.60; Si 4.63 2.83 11.62; Si -5.97 -3.73 10.73; Si -4.94 -1.81 11.77; Ti -6.05 -3.64 -10.81; Si -0.04 0.64 12.91; Si -4.79 -1.87 -12.09; Ti -0.13 0.49 -13.15; Ti 2.33 -2.88 12.91; Ti -2.43 -2.88 12.91; Si 2.28 -2.93 -12.98; Si -2.47 -2.93 -12.98; Si 4.72 0.64 12.91; Ti 4.62 0.49 -13.15; Si 0.02 -1.76 14.03; Ti -1.24 3.34 -13.78; Si 2.35 -0.68 -14.12; Si -2.41 -0.68 -14.12; Si 1.11 2.44 14.21; Ti 3.51 3.34 -13.78; Si -4.73 -1.76 14.03; Si 5.87 2.44 14.21"}, "run_times": ["relaxations with the learned potential PET-MAD, which propose the guest's sites, 3 runs (96 to 144 atoms): 73 to 276 s each on 16 vCPUs (AMD EPYC, Intel Xeon).", "r²SCAN relaxation, 17 runs (96 to 144 atoms): 48 to 774 s each on 8 vCPUs (AMD EPYC, Intel Xeon).", "r²SCAN single point, with a search for lower electronic states, in the DFT code, 2 runs (96 atoms): 234 to 284 s each on 8 vCPUs (AMD EPYC).", "PBEsol stresses of the perfect crystal, for its lattice, in the DFT code (6 atoms): 76 s on 16 vCPUs (AMD EPYC).", "PBEsol single point, with a search for lower electronic states, in the DFT code, 2 runs (96 atoms): 118 to 220 s each on 8 vCPUs (AMD EPYC).", "RPBE stresses of the perfect crystal, for its lattice, in the DFT code (6 atoms): 59 s on 16 vCPUs (AMD EPYC).", "RPBE single point, with a search for lower electronic states, in the DFT code, 2 runs (96 atoms): 158 to 164 s each on 8 vCPUs (Intel Xeon).", "r²SCAN single point, with a search for lower electronic states, in the DFT code (144 atoms): 31 s on one H200.", "r²SCAN single point, with a search for lower electronic states, in the DFT code, 8 runs (144 atoms): 347 to 3,090 s each on 16 vCPUs (AMD EPYC, Intel Xeon).", "PBEsol single point, with a search for lower electronic states, in the DFT code, 2 runs (144 atoms): 224 to 260 s each on 16 vCPUs (AMD EPYC, Intel Xeon).", "PBEsol single point, with a search for lower electronic states, in the DFT code (144 atoms): 20 s on one H200.", "RPBE single point, with a search for lower electronic states, in the DFT code, 2 runs (144 atoms): 270 to 457 s each on 16 vCPUs (AMD EPYC, AMD EPYC 9755).", "RPBE single point, with a search for lower electronic states, in the DFT code, 2 runs (144 atoms): 18 to 22 s each on one H200.", "r²SCAN single point, with a search for lower electronic states, in the DFT code (144 atoms): 60 s on one H100.", "PBEsol single point, with a search for lower electronic states, in the DFT code (144 atoms): 24 s on one H100."]}